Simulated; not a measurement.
{"formula": "MgTe", "space_group": "P6_3mc", "property": "point defect", "of": {"defect": "interstitial Mg"}, "method": {"name": "HSE06 supercell at one k-point, with the atoms held where r²SCAN+rVV10 left them after a search in PBEsol, and corrected for its size", "program": "VASP 6.6.1, with our DFT code for the band gap and the permittivities, and pydefect 0.10.1 for the correction", "known_error": "This sort of defect wasn't checked systematically, but donors' levels deeper than 0.1 eV were 0.3 eV from measured ones on average, and anion vacancies' 0.5 eV."}, "notes": ["Charges from +2 to −2 were calculated, in a supercell of 48 atoms whose images lie 11.8 Å apart. There, at one mean-value k-point, away from Γ, VASP relaxed 13 defect structures with PBEsol, and then, with r²SCAN+rVV10, the best at each charge that the defect held. A relaxation stops, often at its first step in the second functional, once it is predicted to gain under 4 meV more in the first or 8 meV in the second, and that gain is counted. One that runs out of steps may have up to 50 meV left. The size correction (after Kumagai and Oba) uses a static permittivity of 7.1 to 7.5 by axis.", "Only the nearest neighbours are listed, so longer bonds may be left out.", "The remaining notes are on the crystal's structure and ground state.", "The gap in r²SCAN+rVV10 is typically 20 to 30% too narrow, by our tests.", "With spin–orbit coupling a gap in r²SCAN+rVV10 is usually too narrow, so it needn't be nearer the real one than the gap without."], "caution": "Some of these results are doubtful; see the notes after them.", "structure": {"cell": {"a": 4.559, "c": 7.426}, "sites": [["Mg", "2b", "1/3", "2/3", 0], ["Te", "2b", "1/3", "2/3", 0.3762]], "relaxed_in": "r²SCAN+rVV10", "starting_structure": "a measured one from the Crystallography Open Database"}, "values": {"host_band_gap_eV": 3.38, "stable_charges": [2, 1, 0], "transition_levels": [{"charges": "+2/+1", "above_valence_band_eV": 2.07, "below_conduction_band_eV": 1.3}, {"charges": "+1/0", "above_valence_band_eV": 2.6, "below_conduction_band_eV": 0.77}]}, "ground_state": {"method": "r²SCAN+rVV10", "program": "our DFT code", "energy_above_hull_meV_per_atom": 0, "magnetic_order": "none"}, "notes_on_the_results": {"notes": ["VASP then ran HSE06 on four of the defect's structures and on the perfect cell, with the atoms held. Those are the states that were stable in r²SCAN or might become so, and the hybrid hasn't tested any other charge. The valence-band top is the perfect cell's highest level, moved by r²SCAN's step from its k-point to the true top, and the gap of 3.4 eV is HSE06's by our DFT code. These values leave out spin–orbit coupling, which narrows the ground state's gap by 0.26 eV.", "As the Fermi level rises through the gap, the defect's charge goes from +2 to +1, then 0. (+2/+1) lies 2.07 eV above the valence-band top and 1.30 eV below the conduction-band bottom. (+1/0) lies 2.60 eV above the valence-band top and 0.77 eV below the conduction-band bottom. No negative state was found to be stable in the gap (though the crossing (0/−1) lies only 0.31 eV inside the conduction band).", "Counting from the valence-band top, the study from r²SCAN+rVV10's energies, in the same gap, has (+2/+1) at 2.08 eV; (+1/0) at 2.68 eV.", "At a charge of +2, it has 6 Te at 2.96 to 3.18 Å and 3 Mg at 3.19 to 3.21 Å. At a charge of +1, with one unpaired electron and 46% of the atoms' spin on one Mg, it has 6 Te at 2.97 to 3.47 Å and 5 Mg at 3.11 to 3.62 Å. At a charge of 0, it has 6 Mg at 2.94 to 3.47 Å and 3 Te at 2.95 Å.", "HSE06 often makes so wide a gap too narrow, by a few tenths of an eV or, in the widest, by over 2 eV, so levels may lie further from one edge or both than is given, and one just inside the true gap may be missed."]}, "run_times": {"this_property": ["Our DFT code, r²SCAN single point, 2 runs (4 atoms): 2 s (75 k-points) and 3 s (320 k-points) on 4 vCPUs (AMD EPYC).", "Our DFT code, r²SCAN single point with band energies, 3 runs (4 atoms): from 2 s (75 k-points, bands at 3 k-points) to 5 s (75 k-points, bands at 60 k-points) on 4 vCPUs (AMD EPYC), summing to 10 s.", "Our DFT code, HSE06 single point with band energies (4 atoms, 48 k-points, bands at 3 k-points): 14 s on 16 vCPUs (Intel Xeon).", "Our DFT code, r²SCAN DFPT Γ-point phonons, permittivity and Born charges with their ground state (4 atoms, 75 k-points, 600-point k-mesh for the field's response in a reduced basis): 68 s on 4 vCPUs (AMD EPYC).", "pydefect, finite-size charge corrections, 17 runs: 2 to 3 s each on 4 vCPUs, summing to 38 s.", "Its runs, timed or not, include those on the perfect crystal, and the semilocal search for the defect's structures."]}}